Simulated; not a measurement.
{"formula": "Nb4FeCo", "space_group": "I422", "property": "magnetic ground state among collinear orders", "method": {"name": "r²SCAN", "program": "dft", "known_error": "On metals of V to Ni other than oxides and halides in our tests, it told rightly whether a magnet has a net moment or is an antiferromagnet in 82 of 96, made strong magnets' net moments 14% too large on average, and gave moments to 13 of 22 that have no magnetic order. Its competing phases and elements may have used any of our builds. Put on one zero, their energies agreed within 0.13 meV per atom in nine of ten, but about one magnetic run in fifty ended in another state."}, "notes": ["The moments are spins alone, and a site's is that within a sphere whose radius is about 0.4 of its atom's shortest bond.", "r²SCAN puts the magnetic metals Cr, Fe and Co too low in energy beside many of their compounds, so one that has been made can seem unstable, most of all where that element is among its competing phases.", "Plain r²SCAN's moments in the antiferromagnetic metals that we tested were about right where the measured ones are large, but 1 to 2 μB too high where those are about 2 μB or less. Plain r²SCAN also gives moments, small or large, to many metals that have no magnetic order."], "caution": "Some of these results are doubtful; see the notes after them.", "values": {"magnetic_order": "antiferromagnetic", "kind_of_order_is_decided_in_this_method": true, "net_moment_μB_per_formula_unit": 0.0, "site_moments_μB": {"Fe": [1.96, -1.96], "Co": [0.87, -0.87]}, "list_of_orders": [{"order": "the ground state's order (spins opposed in all of the Co–Fe pairs at 4.38 Å and none of the Fe–Fe pairs at 4.92 Å)", "energy_meV_per_magnetic_atom": -52}, {"order": "spins opposed in half of the Co–Fe pairs at 4.38 Å and none of the Fe–Fe pairs at 4.92 Å (0.6 μB on Co)", "energy_meV_per_magnetic_atom": -14.5}, {"order": "parallel spins (0.3 μB on Co)", "energy_meV_per_magnetic_atom": 0}]}, "structure": {"cell": {"a": 6.199, "c": 4.915}, "sites": [["Nb", "8j", 0.3401, 0.8401, 0.25], ["Fe", "2a", 0, 0, 0], ["Co", "2b", 0, 0, 0.5]], "relaxed_in": "r²SCAN", "starting_structure": "a calculated one from the Alexandria database"}, "ground_state": {"method": "r²SCAN", "program": "dft", "energy_above_hull_meV_per_atom": 73}, "notes_on_the_results": {"notes": ["By their coarse meshes of k-points, the list's energies can be several meV off.", "Spins are parallel out to 2.46 Å, and opposed in all of the Co–Fe pairs at 4.38 Å and in none of the Co–Co pairs at 4.92 Å. The spins form alternating (100) layers, 3.1 Å apart.", "This is the lowest state found from 18 collinear starts. The list's distances and energies, per Fe or Co atom, are from rougher runs with fewer k-points, on one structure close to the final one. With the two compared states relaxed and with the full k-points, this state lies 21 meV per Fe or Co atom below parallel spins. The list leaves out further states, from +24 up."]}}